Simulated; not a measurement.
{"formula": "ScNb5", "space_group": "Cmmm", "property": "Bader charges", "method": {"name": "r²SCAN, with Bader's analysis of the density", "program": "our DFT code", "known_error": "In our tests on over 100 crystals, our DFT code's and VASP's mean charges of an element differed by 0.01 e in the median, and by about 0.3 e at most, in perchlorates, where our DFT code's match a calculation with all the electrons."}, "notes": ["Sites are numbered by element in the order of the structure's list, and are given only where an element's atoms differ by 0.05 e or more.", "A Bader charge is not an oxidation state: in a salt it's usually smaller, and in an alloy it also counts how the atoms share the space.", "Our own script averages the atoms' charges, and gives any maximum of the density on a bond between two like atoms of a non-metal or metalloid to those atoms.", "Electrons between the atoms, as in an electride, count as an atom's unless the density has a maximum there."], "values": {"mean_charges_e": {"Sc": 1.29, "Nb": -0.26}, "charges_of_unlike_sites_e": {"Nb1": -0.33, "Nb2": -0.29, "Nb3": -0.2}, "mean_basin_volumes_Å3": {"Sc": 11.4, "Nb": 20.2}}, "structure": {"cell": {"a": 4.745, "b": 9.916, "c": 4.777}, "sites": [["Sc", "2a", 0, 0, 0], ["Nb", "2c", 0.5, 0, 0.5], ["Nb", "4i", 0, 0.3246, 0], ["Nb", "4j", 0, 0.1763, 0.5]], "relaxed_in": "r²SCAN", "starting_structure": "a calculated one from the Alexandria database"}, "ground_state": {"method": "r²SCAN", "program": "our DFT code", "energy_above_hull_meV_per_atom": 107, "magnetic_order": "none"}, "run_times": {"this_property": ["Our DFT code, r²SCAN single point with Bader charges (6 atoms, 864 k-points): 25 s on 4 vCPUs (Intel Xeon)."]}}